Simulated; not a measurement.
{"formula": "Sr8InBi5", "space_group": "I-4", "property": "relaxed structure and formation energy", "method": {"name": "r²SCAN+rVV10", "program": "dft"}, "notes": ["A learned potential took the relaxation's first steps, and DFT finished it. No distortion of lower symmetry was looked for, except any that an order of spins or orbitals brings, so the crystal may be unstable against one.", "The hull is built from a list of measured and predicted phases of these elements, in the same method. Most of those were relaxed by a learned potential and then loosely by DFT, which in a few left the potential's cell as it was.", "Without spin–orbit coupling, which lowers free atoms of Tl, Pb, Bi and Po, the cohesive energy is too high.", "The states at the Fermi level are averaged over about 0.1 eV.", "A label such as Sr1 counts that element's sites, in the structure's order.", "The formation energy is relative to fcc Sr (ferromagnetic in r²SCAN+rVV10, unlike the real metal; the moments lower that metal by about 8 meV per Sr atom), fcc In and rhombohedral Bi.", "Our list of phases has no other structure of this formula, so none was compared.", "r²SCAN+rVV10 can give a metal moments that are too large, or that the real one lacks, and can choose the wrong order."], "values": {"formation_energy_eV_per_atom": -0.993, "energy_above_hull_meV_per_atom": 70, "cohesive_energy_eV_per_atom": 3.2, "band_gap_eV": 0.0, "states_at_fermi_level_per_eV_per_atom": 0.32, "unenhanced_sommerfeld_coefficient_mJ_per_K2_per_mol_of_atoms": 0.76, "density_g_per_cm3": 5.93, "volume_Å3_per_atom": 37.22, "magnetic_order": "ferromagnetic", "kind_of_order_is_decided_in_this_method": true, "net_moment_μB_per_formula_unit": 2.0, "formation_energy_with_spin_orbit_eV_per_atom": -0.987, "band_gap_with_spin_orbit_eV": 0.0, "states_at_fermi_level_with_spin_orbit_per_eV_per_atom": 0.33, "dimensions_of_bonding": 3, "is_polar": false, "nearest_neighbours_Å": {"Sr–Bi": 3.34, "Sr–In": 3.5}, "neighbours": {"Sr1": "5 Bi at 3.34 to 3.70 Å, 1 In at 3.75 Å and 3 Sr (1 at 3.83, 1 at 3.97 and 1 at 4.03 Å)", "Sr2": "5 Bi at 3.36 to 3.62 Å, 1 In at 3.50 Å and 3 Sr (1 at 3.72, 1 at 3.83 and 1 at 3.97 Å)", "In": "8 Sr (4 at 3.50 and 4 at 3.75 Å)", "Bi1": "8 Sr (4 at 3.36 and 4 at 3.55 Å)", "Bi2": "8 Sr at 3.34 to 3.70 Å"}, "lowest_mixture_of_other_formulas": [{"formula": "Sr3Bi2", "space_group": "R-3", "share_of_atoms": 0.893, "formation_energy_eV_per_atom": -1.116, "structure_is_by_analogy": true}, {"formula": "SrIn2", "space_group": "P6_3/mmc", "share_of_atoms": 0.107, "formation_energy_eV_per_atom": -0.626, "structure_is_from": "the Materials Project"}], "energy_above_that_mixture_meV_per_atom": 70}, "structure": {"cell": {"a": 10.161, "c": 10.093}, "sites": [["Sr", "8g", 0.0749, 0.1838, 0.3131], ["Sr", "8g", 0.0739, 0.3327, 0.9499], ["In", "2a", 0, 0, 0], ["Bi", "2c", 0, 0.5, 0.25], ["Bi", "8g", 0.131, 0.2505, 0.6324]], "relaxed_in": "r²SCAN+rVV10", "before_relaxation": {"source": "a calculated one from the Alexandria database", "space_group": "I-4", "cell": {"a": 10.279, "c": 10.2}, "sites": [["Sr", "8g", 0.0742, 0.1847, 0.3139], ["Sr", "8g", 0.0737, 0.3325, 0.9499], ["In", "2a", 0, 0, 0], ["Bi", "2c", 0, 0.5, 0.25], ["Bi", "8g", 0.1322, 0.2511, 0.6328]]}}, "notes_on_the_results": {"notes": ["The values with spin–orbit coupling rest on a further run, with no atom moved and the spins started along c. All the others leave it out. The coupling's change in the states at the Fermi level is only rough, above all near a band's edge, since its tetrahedra aren't corrected for the bands' curvature."], "on_the_method": {"known_error": "On compounds with a large volume per atom in our tests, it missed measured formation enthalpies by 0.06 eV per atom and volumes by 1.7% on average. Its competing phases and elements may have used any of our builds. Put on one zero, their energies agreed within 0.13 meV per atom in nine of ten, but about one magnetic run in fifty ended in another state."}}, "run_times": {"relaxation_and_ground_state": ["The learned potential PET-MAD, first guess at the structure, which DFT may not use (14 atoms): 10 s on 4 vCPUs (Intel Xeon).", "r²SCAN+rVV10 single point (14 atoms, 3×3×3 k-mesh, spin-polarised): 25 s on 4 vCPUs (Intel Xeon).", "r²SCAN+rVV10 single point, 7 runs (light settings): from 5 s (14 atoms, 96 k-points) to 96 s (56 atoms, 32 k-points, spin-polarised) on 16 vCPUs (AMD EPYC), summing to 3.5 min.", "r²SCAN+rVV10 relaxation, 6 runs (spin-polarised): from 18 s (14 atoms, 72 k-points, 5 steps) to 32 min (56 atoms, 36 k-points, 10 steps) on 16 vCPUs, summing to 38 min.", "r²SCAN+rVV10 relaxation (56 atoms, 64 k-points, spin-polarised, 2 steps): 10 min on 32 vCPUs (Intel Xeon).", "r²SCAN+rVV10 single point with band energies, 3 runs (14 atoms, 256 k-points, spin-polarised): from 34 s (bands at 30 k-points) to 46 s (bands at 89 k-points) on 16 vCPUs (AMD EPYC), summing to 2.0 min.", "r²SCAN+rVV10 single point with density of states (14 atoms, 32 k-points, 256-point k-mesh for the density of states, spin-polarised): 19 s on 16 vCPUs (AMD EPYC).", "r²SCAN+rVV10+SOC single point with density of states (14 atoms, 32 k-points, 256-point k-mesh for the density of states): 63 s on 16 vCPUs (AMD EPYC).", "Together these used 18 vCPU-hours."]}}